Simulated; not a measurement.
{"formula": "CsSrSmCl6", "space_group": "P-31c", "property": "band gap", "method": {"name": "HSE06, without phonons or spin–orbit coupling", "program": "our DFT code"}, "notes": ["HSE06's band edges were sought on its k-mesh, at points where the ground state's bands lie at or near their edges, and where its own levels pointed to a narrower gap. So a place that symmetry doesn't fix is usually taken from those bands, and is only rough.", "Real 4f levels can lie within the gap, and absorb light below it.", "Coordinates of k are in the reciprocal axes of the conventional cell.", "The remaining notes are on the crystal's structure and ground state.", "Sm is calculated as trivalent, with its 4f electrons held in the core, so their moment and levels are left out. Its PAW file is pslibrary's, regenerated with an added f projector that was set by agreement with VASP.", "Sm's empty 4f level may really lie below the conduction band, and narrow the gap."], "structure": {"cell": {"a": 7.432, "c": 13.896}, "sites": [["Cs", "2b", 0, 0, 0], ["Sr", "2c", "1/3", "2/3", 0.25], ["Sm", "2d", "2/3", "1/3", 0.25], ["Cl", "12i", 0.0178, 0.393, 0.6373]], "relaxed_in": "r²SCAN+rVV10", "starting_structure": "a calculated one from the Alexandria database"}, "values": {"band_gap_eV": 6.8, "gap_type": "indirect, but nearly direct", "valence_top_at": "Γ", "conduction_bottom_at": "near k = (0.31, 0.27, 0.31)", "least_direct_gap_eV": 6.82, "least_direct_gap_at": "near k = (0.67, −0.33, 0.22)"}, "ground_state": {"method": "r²SCAN+rVV10", "program": "our DFT code", "energy_above_hull_meV_per_atom": 73, "band_gap_eV": 5.91, "magnetic_order_without_4f_moments": "none"}, "notes_on_the_results": {"on_the_method": {"known_error": "In our tests on 19 halides to which it gave over 6 eV, HSE06 was 2 eV narrower than the measured gap on average."}}, "run_times": {"this_property": ["Our DFT code, HSE06 single point with band energies (18 atoms, 12 k-points, bands at 4 k-points): 2.8 min on 16 vCPUs (Intel Xeon)."]}}